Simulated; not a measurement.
{"formula": "MnAsS", "space_group": "P2_1/c", "property": "orbital make-up of the electronic states", "method": {"name": "r²SCAN, with Löwdin's projections of the states", "program": "our DFT code", "known_error": "In our tests on 61 crystals, our DFT code and VASP agreed within 0.05 eV on a centre and 1 point on a share nine times in ten, but another choice of orbitals often changes a share by 10 to 60% of itself, and typically moves a centre by 0.1 eV, or by 0.3 for an early metal's d and 0.7 for a metal's p."}, "notes": ["Our DFT code projects the states on free atoms' orbitals, made orthogonal by Löwdin's method, and our own script averages over energy, so counts and shares are approximate.", "A shell's centre is the mean energy of the middle 80% of its filled states, over all its element's atoms, and its marks are the means around their 10% and 90% points. Its count includes its share of the bonds, so a formally empty shell has one too.", "Energies are from the Fermi level, and states are counted down to −12 eV, or −17 for As 4s, As 4p and S 3p. A shell may have gaps between its marks, so its centre is a mean and needn't be a level. Weight in a distant band can pull a mark far out, and the centre too.", "Densities of states are of both spins, and are converged to about 5%, except beside narrow peaks and in dips. Those at the Fermi level are averaged over about 0.1 eV, so beside a steep edge they take in its tail.", "The rest of the states lies in shells that aren't named, such as most elements' outer s, or in no orbital, as between the atoms. Most metals' empty p shells aren't projected on, so their neighbours' counts and shares take in part of that weight.", "The remaining notes are on the crystal's structure and ground state.", "r²SCAN can give a metal moments that are too large, or that the real one lacks, and can choose the wrong order.", "r²SCAN's large moments on Mn made several metals' volumes over 5% too large in our tests."], "caution": "The crystal's structure or ground state is in some doubt; see the notes after the results.", "structure": {"cell": {"a": 6.141, "b": 6.208, "c": 6.192, "beta": 105.3}, "sites": [["Mn", "4e", 0.2292, 0.0093, 0.2341], ["As", "4e", 0.3489, 0.6199, 0.1482], ["S", "4e", 0.1636, 0.1068, 0.8313]], "relaxed_in": "r²SCAN", "starting_structure": "a calculated one from the Alexandria database"}, "values": {"filled_shells": {"Mn 3d": {"electrons_per_atom": 5.4, "centre_eV": -3.79, "lower_mark_eV": -5.4, "upper_mark_eV": -1.9}, "As 4s": {"electrons_per_atom": 1.8, "centre_eV": -11.08, "lower_mark_eV": -14.5, "upper_mark_eV": -5.7}, "As 4p": {"electrons_per_atom": 3.5, "centre_eV": -3.66, "lower_mark_eV": -7.6, "upper_mark_eV": -1.2}, "S 3p": {"electrons_per_atom": 4.7, "centre_eV": -4.67, "lower_mark_eV": -7.2, "upper_mark_eV": -2.1}}, "states_at_the_fermi_level_per_eV_per_atom": 0.32, "mean_states_per_eV_per_atom_in_ranges_from_the_fermi_level": {"−1.5 to 0 eV": 0.28, "−0.3 to 0 eV": 0.21, "0 to 0.3 eV": 0.43, "0 to 1.5 eV": 0.76}, "shares_at_the_fermi_level_percent": {"As 4p": 49, "Mn 3d": 30, "S 3p": 12, "As 4s": 1, "the rest": 8}, "states_at_the_fermi_level_per_eV_per_atom_of_its_element": {"Mn 3d": 0.28, "As 4s": 0.012, "As 4p": 0.46, "S 3p": 0.12}}, "ground_state": {"method": "r²SCAN", "program": "our DFT code", "energy_above_hull_meV_per_atom": 231, "magnetic_order": "antiferromagnetic", "kind_of_order_is_decided_in_this_method": false}, "notes_on_the_results": {"notes": ["Within 1.5 eV of the Fermi level the density of states, per eV and atom and averaged over about 0.1 eV, is highest (1.23) at +1.30 eV. Within 1.5 eV of the Fermi level it is lowest (0.081) at −0.40 eV.", "The remaining notes are on the crystal's structure and ground state.", "Another structure of this formula, one built by analogy with a form of CoAsS, in space group Pca2_1, lies 22 meV per atom below the crystal.", "The magnetic order is undecided, since the lowest states are too close to rank with confidence.", "Against the structure on which the magnetic orders were first compared, the lowest one's relaxation strains the crystal by up to 2.2% and shifts atoms by up to 0.06 Å."]}, "run_times": {"this_property": ["Our DFT code, r²SCAN single point with density of states (24 atoms, 108 k-points, 726-point k-mesh for the density of states, spin-polarised): 4.1 min on 16 vCPUs (Intel Xeon)."]}}